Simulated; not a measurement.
{"formula": "Mg2ZnAl", "space_group": "Amm2", "property": "Bader charges", "method": {"name": "r²SCAN, with Bader's analysis of the density", "program": "our DFT code", "known_error": "In our tests on over 100 crystals, our DFT code's and VASP's mean charges of an element differed by 0.01 e in the median, and by about 0.3 e at most, in perchlorates, where our DFT code's match a calculation with all the electrons."}, "notes": ["A Bader charge is not an oxidation state: in a salt it's usually smaller, and in an alloy it also counts how the atoms share the space.", "Our own script averages the atoms' charges, and gives any maximum of the density on a bond between two like atoms of a non-metal or metalloid to those atoms.", "Electrons between the atoms, as in an electride, count as an atom's unless the density has a maximum there."], "structure": {"cell": {"a": 4.353, "b": 3.196, "c": 10.716}, "sites": [["Mg", "2a", 0, 0, 0], ["Mg", "2b", 0.5, 0, 0.3332], ["Zn", "2a", 0, 0, 0.7367], ["Al", "2b", 0.5, 0, 0.603]], "relaxed_in": "r²SCAN", "starting_structure": "a calculated one from the Alexandria database"}, "values": {"mean_charges_e": {"Mg": 1.47, "Zn": -1.75, "Al": -1.2}, "mean_basin_volumes_Å3": {"Mg": 7.3, "Zn": 30.2, "Al": 29.8}}, "ground_state": {"method": "r²SCAN", "program": "our DFT code", "energy_above_hull_meV_per_atom": 43, "magnetic_order": "none"}, "run_times": {"this_property": ["Our DFT code, r²SCAN single point with Bader charges (4 atoms, 3,000 k-points): 28 s on 4 vCPUs (AMD EPYC)."]}}